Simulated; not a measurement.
{"formula": "NbNi4P16", "space_group": "C2/c", "property": "vacancy", "of": {"defect": "Ni vacancy", "site": ["Ni", "8f", 0.2494, 0.0555, 0.1291], "charge": 0}, "method": {"name": "r²SCAN supercell, relaxed in a fixed cell", "program": "dft", "known_error": "In 25 pure metals the vacancy's energy was 0.3 eV from the measured one on average and up to 1.1 eV off; no alloy or metallic compound was checked, and of magnetic compounds only two oxides, whose O vacancies were 0.3 and 0.9 eV too high."}, "notes": ["It is in a supercell of 84 atoms that repeats every 10.3 Å.", "In the compound the chemical potential of Ni is at most its element's, and wherever it is lower, the vacancy costs less by as much.", "An element's sites are numbered in the order in which the structure lists them."], "values": {"formation_energy_with_its_atom_put_in_its_element_eV": 2.95, "the_same_with_no_atom_moved_eV": 3.25, "element_as": "ferromagnetic fcc Ni (space group Fm-3m)", "change_of_net_moment_muB": 0.0}, "structure": {"cell": {"a": 19.727, "b": 5.71, "c": 11.197, "beta": 100.72}, "sites": [["Nb", "4e", 0, 0.1056, 0.25], ["Ni", "8f", 0.1073, 0.4048, 0.5739], ["Ni", "8f", 0.2494, 0.0555, 0.1291], ["P", "8f", 0.0034, 0.2441, 0.6043], ["P", "8f", 0.0638, 0.2219, 0.0797], ["P", "8f", 0.0633, 0.4512, 0.3693], ["P", "8f", 0.1234, 0.0021, 0.8397], ["P", "8f", 0.1423, 0.0369, 0.5421], ["P", "8f", 0.142, 0.3691, 0.7814], ["P", "8f", 0.2126, 0.4362, 0.0535], ["P", "8f", 0.2225, 0.1629, 0.3132]], "relaxed_in": "r²SCAN", "starting_structure": "a calculated one from the Materials Project"}, "ground_state": {"method": "r²SCAN", "program": "dft", "energy_above_hull_meV_per_atom": 2, "magnetic_order": "none"}, "notes_on_the_results": {"notes": ["Of the sites that DFT relaxed, the cheapest is Ni2.", "Relaxing moves the nearest atoms: 6 P by between 0.19 Å inwards and 0.09 Å outwards.", "A learned potential (PET-OMat) gave DFT its first guesses, and found no other low minimum by pushing the atoms around this vacancy. Also relaxed: Ni1, 0.25 eV higher (its largest move is P's 0.13 Å). That comparison is only on the relaxation's coarser k-points."]}, "run_times": {"this_property": ["The learned potential PET-OMat, relaxations of a supercell with a vacancy (83 atoms, 2 defect positions): 71 s on 16 vCPUs (AMD EPYC).", "r²SCAN relaxation in a fixed cell, 3 runs (18 k-points): from 87 s (83 atoms, 6 steps) to 2.1 min (83 atoms, 5 steps) on 16 vCPUs (Intel Xeon), summing to 5.2 min.", "r²SCAN single point, 9 runs: from 19 s (42 atoms, 36 k-points) to 6.8 min (83 atoms, 120 k-points) on 16 vCPUs (Intel Xeon), summing to 24 min.", "Together these used 8.2 vCPU-hours.", "Its runs, timed or not, include those on the perfect crystal, but not any shared ones behind its element's energy."]}}